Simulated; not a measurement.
{"formula": "CaCuP", "space_group": "I4_1md", "property": "optical response and colour of a metal", "method": {"name": "r²SCAN", "program": "dft", "known_error": "In our tests on 21 metals, its reflectance near 633 nm missed the measured one by 4 percentage points in the median, but by 19 to 28 in copper, TiN and AuAl₂, and in an earlier test by 38 in VN."}, "notes": ["The spectrum is that of independent particles, without local fields or spin–orbit coupling. The free electrons' damping isn't calculated, but taken as 0.1 eV. The transitions between bands are smeared by 0.1 eV, and their lifetimes, which would smooth peaks and dips, are left out.", "A reflectance is a flat surface's at normal incidence, and the colour is that of its mirror reflection in daylight. They and ε are means over polarisations. The film is free-standing and has that mean ε, and the sunlight is AM1.5G. The sphere is far smaller than the wavelength, and a value for a range is a mean over photon energy. The dip is the lowest clear local minimum from 390 to 750 nm, and its place is only rough.", "r²SCAN puts the filled d bands of Cu too high, so any transitions from them begin too low, in a true metal by some tenths of an eV.", "The lowest plasmon is taken as the first energy at which ε₁ rises through zero with an ε₂ under 2, or under 5 if that zero is sharp. The strongest peak of energy loss can lie far higher."], "caution": "The crystal's structure or ground state is in some doubt; see the notes after the results.", "structure": {"cell": {"a": 4.009, "c": 13.776}, "sites": [["Ca", "4a", 0, 0, 0], ["Cu", "4a", 0, 0, 0.4162], ["P", "4a", 0, 0, 0.5841]], "relaxed_in": "r²SCAN", "starting_structure": "a calculated one from the Alexandria database"}, "values": {"unscreened_plasma_energy_of_free_electrons_eV": 1.82, "least_unscreened_plasma_energy_over_polarisations_eV": 1.62, "polarisation_of_plasmon_and_onset": "across c", "lowest_plasmon_eV": 0.54, "interband_onset_eV": 1.38, "width_of_clear_window_above_plasmon_eV": 0.83, "reflectance_percent": {"450 nm": 40, "550 nm": 46, "633 nm": 46, "650 nm": 46}, "permittivity_at_633_nm": {"ε1": 15, "ε2": 18}, "dip_in_reflectance": {"wavelength_nm": 480, "reflectance_percent": 35}, "interband_ε2": {"0.5 eV": 0.03, "0.75 eV": 0.24, "1 eV": 0.49, "1.25 eV": 0.78, "1.5 eV": 2.0, "2 eV": 18, "3 eV": 12, "5 eV": 7.3}, "colour_CIELAB": {"L*": 73, "a*": 1, "b*": 6, "C*": 6}, "sunlight_absorbed_by_an_opaque_piece_percent": 62, "daylight_through_a_10_nm_film_percent": 28, "width_of_hyperbolic_range_eV": 0.02, "absorption_of_a_small_sphere_in_water_um2_per_um3": {"400 to 700 nm": 12, "700 to 1350 nm": 0.89}, "mean_interband_ε2_from_800_to_2500_nm": 0.66}, "ground_state": {"method": "r²SCAN", "program": "dft", "energy_above_hull_meV_per_atom": 60, "magnetic_order": "none"}, "notes_on_the_results": {"notes": ["The free electrons' plasma energy is 1.82 eV (1.9 across c and 1.6 along c). The plasmon is given for light polarised across c, where the crystal conducts best. With the transitions between bands, the lowest plasmon lies at 0.54 eV, where that polarisation's ε₁ rises through zero and ε₂, with the free electrons' part, is 2.3. With such a loss a zero counts only if its width is under a fifth of its energy, and this one's width is 0.10 eV, which depends on the assumed damping. By axis, the lowest plasmons are: 0.54 eV across c and none under 8 eV (a zero at 0.41 eV is too damped) along c.", "Up to 8 eV, the mean ε₂ of the transitions between bands has local peaks of 18 at 2.1 eV and 12 at 2.9 eV. For light polarised across c, the ε₂ of the transitions between bands first reaches 1 at 1.38 eV. It stays under 1 from the plasmon up to 1.38 eV, which is a clear window of 0.83 eV.", "At 633 nm, by axis, ε is 14 + 13i across c and 18 + 27i along c. Depending on the polarisation, it reflects 42% across c and 54% along c, a contrast of 12 points.", "Between 0.5 and 5 eV, a small sphere of it in water absorbs with its most prominent peak at 2.52 eV, where its cross-section for each volume is 16 μm² per μm³ and ε is −1.6 + 9.9i for the polarisation that absorbs most. By 5 eV that cross-section has risen further, to 48. The sphere's plasmon needs ε₁ near −3.5 and a small ε₂.", "From 6.08 eV to 6.76 eV, ε₁ is negative for one polarisation and positive for another, and that is the widest of several such stretches. But to count as hyperbolic it has to be larger in size than ε₂ in both, and no such range is 0.05 eV wide. Within that stretch it comes nearest at 6.24 eV, where ε is −0.52 + 5.2i across c and 0.53 + 5.2i along c.", "The remaining notes are on the crystal's structure and ground state.", "The crystal lies 60 meV per atom above another structure of this formula, one from the Materials Project in space group P6_3/mmc."]}, "run_times": {"this_property": ["r²SCAN single point with independent-particle optics (6 atoms, 512 k-points, 79 bands, k·p interpolation between the k-points): 69 s on 4 vCPUs (Intel Xeon)."]}}